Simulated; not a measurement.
{"molecule": "SnMe3(NEt2)", "what": "The cross section and rate for the ionisation of (diethylamido)trimethyltin by electrons, with its polarisability, in the gas", "formula": "C7H19NSn", "ligands": {"Me": "methyl", "NEt2": "diethylamido"}, "about": "Each species is calculated as one molecule in vacuum, in its lowest form found. Molecules are chosen to fill series, and some have never been made.", "series": ["The ions of MMe3(NEt2), in the gas", "The ions of Sn(NEt2)X3, in the gas", "The ions of SnMe3X, in the gas"], "method": {"structure": "The lowest form found of the neutral, a singlet, from starts that the learned potential OrbMol-v2 proposed. It was relaxed in ωB97X-D3(BJ), in PySCF.", "cross_section": "The binary-encounter-Bethe (BEB) model of Kim and Rudd (Phys. Rev. A 50, 3954), a formula with no fitted constant, on the binding and kinetic energies of Hartree–Fock orbitals from PySCF 2.15.1. Those are in def2-TZVP. The level with the largest share (97%) of the orbital that ωB97X-D3(BJ)'s ion lacks is moved to ωB97M-V's vertical ionisation energy, as is any that lies above that, and the others keep Hartree–Fock's energies, which are often too deep. The rates depend strongly on those levels, so they're rougher than the peak. It's the total over all the ions that a collision gives, but leaves out excitation followed by autoionisation. Orbitals of like energies are listed together. Atoms beyond Ne have that basis uncontracted, and SBKJC core potentials, after Huo and Kim (Chem. Phys. Lett. 319, 576). Ionisation from those cores is left out.", "on_G₀W₀'s_levels": "The same sum, on ωB97X-D3(BJ)'s orbitals in that basis, with their binding energies from PySCF's G₀W₀ (density-fitted, by analytic continuation), and with no level moved. Each estimates a band of the photoelectron spectrum, without spin–orbit coupling, though beyond about 20 eV a real band often breaks up into satellites. Levels that DFT puts deeper than 40 eV only keep DFT's energies, and are marked so. A level's make-up is Löwdin's, in the free atoms' orbitals.", "dipole_and_polarisability": "ωB97M-V without its VV10 term, in PySCF, with all electrons in x2c-TZVPPall and diffuse functions. The polarisability is the electronic part alone, from the dipole in small static fields."}, "checks_against_measurements": ["On 13 measured peak cross sections of main-group molecules (etchants, CO2 and halides of Si, Ga, Ge and Sn), BEB on Hartree–Fock's levels is off by a mean of 1.54 Å² (20.6%), and it misses the limits that were set beforehand (20% in values, 50% in their differences, and 85% of those with the right sign). Its mean signed error is -9.8%, and its largest is 3.71 Å². Its differences between related molecules are 38% off, and 10 of the 11 that are clearly not zero have the right sign. On those 13, BEB on G₀W₀'s levels is off by 22.7%, and misses the limits too. On 7 more (alcohols, oxides of nitrogen and C2H2), which are too few to judge, the two are off by 12.5% and 20.6%, or 16.1% and 19.5% with a rough value for SiMe4.", "The rates, and the cross sections away from the peak, aren't checked.", "On 240 measured photoelectron bands up to 20 eV, of 50 small closed-shell molecules with no metal (matched in order), G₀W₀ is off by a mean of 0.24 eV (1.6%) and at most 1.0 eV, which passes the limit of 3% that was set beforehand. On 58 measured first bands of closed shells, many with heavy atoms, G₀W₀ is off by a mean of 0.15 eV (1.3%) and at most 0.5 eV, which passes the limit of 3% that was set beforehand. Radicals' aren't checked.", "On 16 measured polarisabilities (of hydrides, halides, three metallocenes and OsO4), ωB97M-V is off by a mean of 0.31 Å³ (3.6%), which passes the limit of 6% that was set beforehand, as do its trends. It had no case like this one, so this counts as unchecked."], "vertical_ionisation_energy_eV": {"ωB97M-V": 7.45, "PBE0-D3(BJ)": 7.24, "r²SCAN-D4": 7.14, "B2GP-PLYP-D3(BJ)": 7.42}, "Hartree–Fock_orbitals_[binding_eV,kinetic_eV,electrons]": [[8.9, 41.8, 2, "moved to the ionisation energy"], [10.7, 26.5, 4], [11.4, 35.4, 2], [12.7, 34.1, 2], [13.2, 31.9, 2], [13.7, 29.7, 2], [14.2, 29.9, 4], [14.7, 25.9, 6], [15.0, 25.4, 6], [15.2, 26.9, 2], [15.8, 22.0, 2], [16.6, 25.8, 2], [16.9, 28.5, 2], [17.5, 25.4, 2], [21.2, 34.3, 2], [22.8, 35.8, 2], [24.8, 32.6, 4], [25.5, 30.2, 2], [25.9, 38.0, 2], [27.7, 35.8, 2], [31.9, 44.2, 2], [305.3, 435.9, 14], [422.1, 601.9, 2]], "BEB_cross_section_Å²": {"8 eV": 0.121, "10 eV": 0.577, "12 eV": 1.35, "15 eV": 3.36, "20 eV": 9.23, "30 eV": 17.7, "50 eV": 24.5, "70 eV": 25.8, "100 eV": 25.0, "200 eV": 19.6, "500 eV": 11.3, "1000 eV": 6.83}, "its_peak": {"eV": 72, "Å²": 25.8}, "BEB_rate_coefficient_for_Maxwellian_electrons_m³_per_s": {"kT = 2 eV": {"value": 8.6e-16, "with_the_methods'_highest_and_lowest_ionisation_energies": [8.6e-16, 9.9e-16]}, "kT = 3 eV": {"value": 5.7e-15, "with_the_methods'_highest_and_lowest_ionisation_energies": [5.7e-15, 6.2e-15]}, "kT = 5 eV": {"value": 3.4e-14, "with_the_methods'_highest_and_lowest_ionisation_energies": [3.4e-14, 3.6e-14]}, "kT = 10 eV": {"value": 1.8e-13, "with_the_methods'_highest_and_lowest_ionisation_energies": [1.8e-13, 1.8e-13]}}, "on_G₀W₀'s_levels": {"G₀W₀_levels_[binding_eV,kinetic_eV,electrons,make-up]": [[7.8, 43.4, 2, "68% N 2p"], [10.2, 27.6, 4, "67% C 2p"], [10.6, 35.3, 2, "37% C 2p, 30% N 2p"], [11.9, 34.3, 2, "54% C 2p, 37% H 1s"], [12.4, 32.8, 2, "57% C 2p, 34% H 1s"], [12.9, 30.3, 2, "55% C 2p, 39% H 1s"], [13.3, 30.9, 4, "62% C 2p, 28% H 1s"], [13.8, 26.8, 8, "60% C 2p, 37% H 1s"], [14.1, 26.0, 6, "59% C 2p, 33% H 1s"], [14.7, 21.9, 2, "59% C 2p"], [15.4, 25.6, 2, "62% C 2p, 27% H 1s"], [15.6, 29.2, 2, "57% C 2p"], [16.1, 26.1, 2, "51% C 2p"], [18.9, 34.5, 2, "29% C 2p, 28% H 1s"], [20.3, 36.8, 2, "37% C 2s, 32% H 1s"], [21.8, 33.5, 4, "52% C 2s, 39% H 1s"], [22.4, 32.3, 2, "48% C 2s, 35% H 1s"], [22.6, 37.0, 2, "44% C 2s, 29% H 1s"], [24.1, 36.7, 2, "57% C 2s, 26% H 1s"], [27.0, 44.6, 2, "38% N 2s, 31% C 2s"], [279.3, 435.5, 14, "99% C 1s", "DFT's"], [391.1, 601.4, 2, "100% N 1s", "DFT's"]], "BEB_cross_section_Å²": {"8 eV": 0.0372, "10 eV": 0.436, "12 eV": 1.49, "15 eV": 4.4, "20 eV": 11.1, "30 eV": 20.5, "50 eV": 27.6, "70 eV": 28.8, "100 eV": 27.6, "200 eV": 21.4, "500 eV": 12.3, "1000 eV": 7.41}, "its_peak": {"eV": 70, "Å²": 28.8}, "BEB_rate_coefficient_for_Maxwellian_electrons_m³_per_s": {"kT = 2 eV": 9.1e-16, "kT = 3 eV": 6.6e-15, "kT = 5 eV": 4.1e-14, "kT = 10 eV": 2.1e-13}, "agreement": "Its first level, at 7.80 eV, is 5% above ωB97M-V's vertical ionisation energy. Its peak is 11% above that on Hartree–Fock's levels, and its rate at kT = 3 eV is 16% above theirs."}, "in_ωB97M-V": {"dipole_moment_D": 0.59, "mean_polarisability_Å³": 20.2}, "atoms_in_ωB97X-D3(BJ)_Å": "Sn 0.000 0.000 0.000; C -1.828 0.096 -1.091; H -2.310 -0.892 -1.093; H -1.635 0.393 -2.133; H -2.522 0.822 -0.645; C 0.620 1.950 0.617; H -0.108 2.389 1.316; H 0.712 2.620 -0.251; H 1.596 1.900 1.123; C 1.499 -0.926 -1.199; H 2.458 -0.989 -0.664; H 1.191 -1.941 -1.488; H 1.653 -0.339 -2.117; C -2.247 0.018 2.432; C -0.925 -0.650 2.791; N -0.252 -1.203 1.627; C 0.874 -2.063 1.961; C 2.092 -1.359 2.571; H -2.782 0.337 3.340; H -2.096 0.919 1.816; H -2.892 -0.674 1.869; H -0.300 0.081 3.349; H -1.125 -1.477 3.500; H 1.188 -2.598 1.050; H 0.522 -2.845 2.663; H 2.900 -2.078 2.784; H 2.492 -0.597 1.880; H 1.837 -0.853 3.515", "run_times": ["ωB97X-D3(BJ) relaxations of a neutral species, with its vibrations, and its single points in four functionals and with spin–orbit coupling, and its ions at that structure, its Hartree–Fock orbitals and its dipole in small fields, in PySCF (28 atoms): 858 s on 16 vCPUs (AMD EPYC).", "ωB97X-D3(BJ) single points of a neutral and its cation, with the neutral's Hartree–Fock orbitals and G0W0 levels, in PySCF (28 atoms): 130 s on 16 vCPUs (AMD EPYC)."]}